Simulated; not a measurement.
{"formula": "SrCa(CO3)2", "space_group": "Pmc2_1", "property": "point defect", "of": {"defect": "Li on Sr's site"}, "method": {"name": "DD-RSH-CAM supercell at one k-point, with the atoms held where r²SCAN left them after a search in PBEsol, and corrected for its size", "program": "VASP 6.6.1, with our DFT code for the band gap and the permittivities, and pydefect 0.10.1 for the correction", "known_error": "Four deep acceptors' levels were 0.4 to 1.2 eV deeper than measured."}, "notes": ["Charges from +1 to −1 were calculated, in a supercell of 80 atoms whose images lie 10.5 Å apart. There, at one mean-value k-point, away from Γ, VASP relaxed ten defect structures with PBEsol, and then, with r²SCAN, the best at each charge that the defect held. A relaxation stops, often at its first step in the second functional, once it is predicted to gain under 4 meV more in the first or 8 meV in the second, and that gain is counted. One that runs out of steps may have up to 50 meV left. The size correction (after Kumagai and Oba) uses a static permittivity of 6.3 to 9.4 by axis.", "Only the nearest neighbours are listed, so longer bonds may be left out.", "In our tests on nine oxides of Zn, Cd or main-group metals, DD-RSH-CAM's gap was always wider than the measured one, by 0.7 eV on average. So this gap may be too wide, and levels may lie nearer one edge or both than is given.", "The remaining notes are on the crystal's structure and ground state.", "The gap in r²SCAN is typically 20 to 30% too narrow, by our tests."], "caution": "Some of these results are doubtful; see the notes after them.", "values": {"host_band_gap_eV": 9.44, "stable_charges": [0, -1], "further_charges_may_be_stable": true, "transition_levels": [{"charges": "0/-1", "above_valence_band_eV": 2.6, "below_conduction_band_eV": 6.84}]}, "structure": {"cell": {"a": 5.246, "b": 6.393, "c": 7.343}, "sites": [["Sr", "2a", 0, 0.1115, 0], ["Ca", "2b", 0.5, 0.4823, 0.2947], ["C", "2a", 0, 0.4139, 0.5835], ["C", "2b", 0.5, 0.0383, 0.3222], ["O", "2a", 0, 0.2436, 0.6702], ["O", "2b", 0.5, 0.1504, 0.881], ["O", "4c", 0.211, 0.4923, 0.041], ["O", "4c", 0.2884, 0.1372, 0.2967]], "relaxed_in": "r²SCAN", "starting_structure": "a calculated one from the Materials Project"}, "ground_state": {"method": "r²SCAN", "program": "our DFT code", "energy_above_hull_meV_per_atom": 3, "magnetic_order": "none"}, "notes_on_the_results": {"notes": ["VASP then ran DD-RSH-CAM on three of the defect's structures and on the perfect cell, with the atoms held. Those are the states that were stable in r²SCAN or might become so, and the hybrid hasn't tested any other charge. The valence-band top is the perfect cell's highest level, moved by r²SCAN's step from its k-point to the true top, and the gap of 9.4 eV is DD-RSH-CAM's by our DFT code. DD-RSH-CAM's share of exact exchange falls from 100% at short range to 37% at long range, which is the inverse of the crystal's electronic permittivity, and is half way between at 0.3 Å.", "As the Fermi level rises through the gap, the defect's charge goes from 0 to −1. (0/−1) lies 2.60 eV above the valence-band top and 6.84 eV below the conduction-band bottom. No positive state was found to be stable in the gap (but no starting structure put a second hole into the first one's distortion).", "Counting from the valence-band top, the study from r²SCAN's energies, in HSE06's gap of 6.8 eV, has (0/−1) at 1.90 eV. That puts (0/−1) 4.89 eV below HSE06's conduction-band bottom. That study's energy at a charge of 0 isn't plain r²SCAN's, whose self-interaction tends to spread a carrier. The trapped hole's energy is taken from its orbital, as calculated in the same structure without that carrier.", "At a charge of −1, it has 4 O at 1.95 to 2.21 Å and 2 C at 2.47 to 2.96 Å, where Sr had 10 O at 2.56 to 2.78 Å and 3 C at 3.09 Å (of which 1 C is now 3.58 Å away and 6 O are now 3.03 to 3.80 Å away), and lies 1.0 Å off the site. At a charge of 0, with one unpaired electron and 73% of the atoms' spin on one O, it has 5 O at 1.95 to 2.77 Å and 2 C at 2.45 to 2.94 Å, where Sr had 10 O at 2.56 to 2.78 Å and 3 C at 3.09 Å (of which 1 C is now 3.55 Å away and 5 O are now 3.12 to 3.98 Å away), and lies 1.1 Å off the site.", "At a charge of 0, DD-RSH-CAM leaves a force of 3.5 eV/Å, net of any in the perfect cell, on an atom, so that state might gain up to some tenths of an eV by relaxing. With self-interaction taken out, the study in r²SCAN traps a hole 1.90 eV from the valence-band top, at a charge of 0. Methods can differ by half an eV or more on such a carrier, even on one structure."]}, "run_times": {"this_property": ["Our DFT code, r²SCAN DFPT permittivity and Born charges with their ground state (20 atoms, 54 k-points, further k-points of its own for the field's response): 14 s on 16 vCPUs (AMD EPYC).", "Our DFT code, RPA@r²SCAN dielectric matrix at one q-point with its ground state (20 atoms, 2 k-points, 1,027 empty bands, 150 eV screening cutoff): 23 s on 16 vCPUs (AMD EPYC).", "Our DFT code, DD-RSH-CAM single point (20 atoms, 24 k-points): 50 s on 16 vCPUs (AMD EPYC).", "Our DFT code, DD-RSH-CAM's screened stand-in single point with band energies (20 atoms, 24 k-points, bands at 2 k-points): 59 s on 16 vCPUs (AMD EPYC).", "Our DFT code, r²SCAN single point (20 atoms, 54 k-points): 20 s on 4 vCPUs (AMD EPYC).", "Our DFT code, HSE06 single point with band energies (20 atoms, 24 k-points, bands at 2 k-points): 55 s on 16 vCPUs (AMD EPYC).", "Our DFT code, r²SCAN single point with band energies (20 atoms, 72 k-points, bands at 4 k-points): 20 s on 4 vCPUs (AMD EPYC).", "Our DFT code, r²SCAN DFPT Γ-point phonons, permittivity and Born charges with their ground state (20 atoms, 54 k-points, further k-points of its own for the field's response): 51 s on 16 vCPUs (AMD EPYC).", "pydefect, finite-size charge corrections, 24 runs: 2 to 4 s each on 4 vCPUs, summing to 63 s.", "Its runs, timed or not, include those on the perfect crystal, and the semilocal search for the defect's structures."]}}